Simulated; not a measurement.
{"formula": "Ca3Ni2Ga3", "space_group": "Cmcm", "property": "optical response and colour of a metal", "method": {"name": "r²SCAN", "program": "dft", "known_error": "In our tests on 21 metals, its reflectance near 633 nm missed the measured one by 4 percentage points in the median, but by 19 to 28 in copper, TiN and AuAl₂, and in an earlier test by 38 in VN."}, "notes": ["The spectrum is that of independent particles, without local fields or spin–orbit coupling. The free electrons' damping isn't calculated, but taken as 0.1 eV. The transitions between bands are smeared by 0.1 eV, and their lifetimes, which would smooth peaks and dips, are left out.", "A reflectance is a flat surface's at normal incidence, and the colour is that of its mirror reflection in daylight. They and ε are means over polarisations. The film is free-standing and has that mean ε, and the sunlight is AM1.5G. The sphere is far smaller than the wavelength, and a value for a range is a mean over photon energy.", "The lowest plasmon is taken as the first energy at which ε₁ rises through zero with an ε₂ under 2, or under 5 if that zero is sharp. The strongest peak of energy loss can lie far higher. Over 8 eV ε₁ often grazes zero, so the plasmon can be many eV wide, and another zero could have counted. Its energy hasn't been tested against measurement."], "values": {"unscreened_plasma_energy_of_free_electrons_eV": 3.43, "least_unscreened_plasma_energy_over_polarisations_eV": 1.54, "polarisation_of_plasmon_and_onset": "along a", "lowest_plasmon_eV": 12.56, "interband_onset_eV": null, "reflectance_percent": {"450 nm": 53, "550 nm": 59, "633 nm": 59, "650 nm": 59}, "permittivity_at_633_nm": {"ε1": -5.4, "ε2": 14}, "interband_ε2": {"0.5 eV": 99, "0.75 eV": 56, "1 eV": 34, "1.25 eV": 23, "1.5 eV": 16, "2 eV": 14, "3 eV": 7.2, "5 eV": 3.8}, "plasmonic_quality_−ε1/ε2_at_633_nm": 0.37, "colour_CIELAB": {"L*": 81, "a*": -1, "b*": 5, "C*": 5}, "sunlight_absorbed_by_an_opaque_piece_percent": 36, "daylight_through_a_10_nm_film_percent": 33, "width_of_hyperbolic_range_eV": 0.0, "absorption_of_a_small_sphere_in_water_um2_per_um3": {"400 to 700 nm": 25, "700 to 1350 nm": 5.7}, "mean_interband_ε2_from_800_to_2500_nm": 42}, "structure": {"cell": {"a": 4.097, "b": 10.787, "c": 14.95}, "sites": [["Ca", "4c", 0, 0.1397, 0.25], ["Ca", "8f", 0, 0.4383, 0.1066], ["Ni", "8f", 0, 0.2736, 0.608], ["Ga", "4c", 0, 0.8402, 0.25], ["Ga", "8f", 0, 0.1644, 0.0384]], "relaxed_in": "r²SCAN", "starting_structure": "a calculated one from the Alexandria database"}, "ground_state": {"method": "r²SCAN", "program": "dft", "energy_above_hull_meV_per_atom": 41, "magnetic_order": "none"}, "notes_on_the_results": {"notes": ["The free electrons' plasma energy is 3.43 eV (5.0 along a, 1.5 along b and 2.8 along c). The plasmon is given for light polarised along a, where the crystal conducts best. That polarisation's ε₁ first rises through zero at 4.85 eV, but with an ε₂ of 3.1 that is too damped to count as a plasmon. With such a loss a zero counts only if its width is under a fifth of its energy, and this one's width is 1.80 eV. The lowest zero that is sharp, or has little loss, is the plasmon at 12.56 eV.", "Up to 8 eV, the mean ε₂ of the transitions between bands has a local peak of 4.6 at 6.6 eV. For light polarised along a, the ε₂ of the transitions between bands is already over 1 at 0.3 eV, the lowest energy that is looked at, so no onset is given. A clear window, in which it stays under 1 just above the plasmon, is looked for only where the plasmon lies under 5 eV.", "At 633 nm, by axis, ε is −10 + 11i along a, 1.1 + 16i along b and −7.2 + 16i along c. Depending on the polarisation, it reflects 67% along a, 49% along b and 61% along c, a contrast of 18 points.", "Between 0.5 and 5 eV, a small sphere of it in water absorbs with its most prominent peak at 4.64 eV, where its cross-section for each volume is 100 μm² per μm³ and ε is −2.4 + 3.5i for the polarisation that absorbs most. The sphere's plasmon needs ε₁ near −3.5 and a small ε₂.", "From 4.85 eV to 5.83 eV, ε₁ is negative for one polarisation and positive for another, and that is the widest of several such stretches. But to count as hyperbolic it has to be larger in size than ε₂ in both, and no such range is 0.05 eV wide. Within that stretch it comes nearest at 5.36 eV, where ε is 0.60 + 3.8i along a, 0.04 + 3.6i along b and −0.87 + 3.7i along c."]}, "run_times": {"this_property": ["r²SCAN single point with independent-particle optics (16 atoms, 192 k-points, 253 bands, k·p interpolation between the k-points): 10 min on 4 vCPUs (Intel Xeon)."]}}